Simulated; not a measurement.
{"formula": "TlHSeO4", "space_group": "P2_1/m", "property": "Bader charges", "method": {"name": "r²SCAN, with Bader's analysis of the density", "program": "our DFT code", "known_error": "In our tests on over 100 crystals, our DFT code's and VASP's mean charges of an element differed by 0.01 e in the median, and by about 0.3 e at most, in perchlorates, where our DFT code's match a calculation with all the electrons."}, "notes": ["Sites are numbered by element in the order of the structure's list, and are given only where an element's atoms differ by 0.05 e or more.", "A Bader charge is not an oxidation state: in a salt it's usually smaller, and in an alloy it also counts how the atoms share the space.", "Our own script averages the atoms' charges, and gives any maximum of the density on a bond between two like atoms of a non-metal or metalloid to those atoms.", "The values leave out spin–orbit coupling.", "The remaining notes are on the crystal's structure and ground state.", "The gap in r²SCAN is typically 20 to 30% too narrow, by our tests."], "caution": "The crystal's structure or ground state is in some doubt; see the notes after the results.", "values": {"mean_charges_e": {"Tl": 0.88, "H": 0.65, "Se": 2.94, "O": -1.12}, "charges_of_unlike_sites_e": {"O1": -1.1, "O2": -1.09, "O3": -1.14}, "mean_basin_volumes_Å3": {"Tl": 30.7, "H": 1.2, "Se": 8.3, "O": 16.8}}, "structure": {"cell": {"a": 5.386, "b": 5.859, "c": 6.931, "beta": 99.97}, "sites": [["Tl", "2e", 0.5012, 0.25, 0.7155], ["H", "2a", 0, 0, 0], ["Se", "2e", 0.9853, 0.25, 0.273], ["O", "2e", 0.2932, 0.25, 0.3181], ["O", "2e", 0.8501, 0.25, 0.4631], ["O", "4f", 0.1162, 0.5221, 0.8674]], "relaxed_in": "r²SCAN", "starting_structure": "a calculated one, made by putting other elements into a structure from the Materials Project or the Crystallography Open Database and relaxing it with the learned potential PET-OMat"}, "ground_state": {"method": "r²SCAN", "program": "our DFT code", "energy_above_hull_meV_per_atom": 27, "magnetic_order": "none"}, "notes_on_the_results": {"notes": ["The remaining notes are on the crystal's structure and ground state.", "Another structure of this formula, one built by analogy with a form of GaHSeO₄, in space group Pnma, lies 23 meV per atom below the crystal."]}, "run_times": {"this_property": ["Our DFT code, r²SCAN single point with Bader charges (14 atoms, 200 k-points): 8 s on 16 vCPUs (Intel Xeon)."]}}